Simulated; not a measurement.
{"series": "on several surfaces: first CoCp₂ binds at X–H and loses Cp as CpH; and in this step H₂O replaces the grafted group's Cp with OH, releasing CpH", "what_changes": "the surface", "about": "These values are gathered from the members' own records, and the series may have further members that aren't given here. A pair of members is compared in the methods that have both. The methods disagree on it if two put it in opposite orders, each by more than any stated margin, and it's otherwise too close to tell if one is within that margin. Signs are counted likewise. A percentage is null where the mean size is within the margin. Agreement between methods doesn't show that they're right.", "quantities": [{"quantity": "the barrier from the lowest earlier minimum on the surface to the saddle, in eV", "methods_and_checks": ["Plane-wave PAW DFT on slabs in the DFT code, with no zero-point terms. A learned potential proposed the structures, r²SCAN+rVV10 converged them, and any other method is a single point on those. This sort of step missed our check against measurements. Against 4 measured apparent activation energies, of silanes with silica's OH and of water with Al–CH₃, with zero-point terms added, r²SCAN+rVV10 was off by 0.27 eV on average (31% of their mean size), and too low in 2. On the same structures the error was 0.26 eV (30%) in HSE06-D3(BJ), 0.28 eV (33%) in rev-vdW-DF2, 0.48 eV (56%) in RPBE. Of 5 differences over 0.3 eV between those cases, r²SCAN+rVV10 had the right sign in 3, and was off by 0.45 eV (55%) on average. One reference was measured in supercritical CO₂, and one is our slope through two measured rates. No barrier of a metal precursor, or on a nitride, was checked. As a rough test of energies, one molecule's ligand exchanges in r²SCAN+rVV10 released this share of a whole cycle's measured heat, which includes the film's condensation: 72% for Al₂O₃. RPBE has no dispersion term, so can put a state that dispersion binds, as it does a large adsorbed molecule, far too high. The methods' agreement is therefore also counted without it."], "members": [{"member": "hydroxylated monoclinic HfO₂(-111), with 2.3 terminal OH and 2.3 bridging OH per nm²", "note": "Its own record lists a doubt. It counts from the gas bound at another site.", "r²SCAN+rVV10": 1.11, "HSE06-D3(BJ)": 1.34, "rev-vdW-DF2": 1.11, "RPBE": 1.12, "ωB97M-V": 1.48}, {"member": "hydroxylated α-Al₂O₃(0001), with 15.3 bridging OH per nm²", "note": "Its own record lists a doubt. Its path was built on a form of the surface that lies above the prepared one, by 0.17 eV in r²SCAN+rVV10.", "r²SCAN+rVV10": 1.19, "HSE06-D3(BJ)": 1.24, "rev-vdW-DF2": 1.2, "RPBE": 1.21, "ωB97M-V": 1.37}, {"member": "α-cristobalite SiO₂(101) with 4.9 single silanols per nm²", "note": "Its own record lists a doubt. Its path was built on a form of the surface that lies above the prepared one, by 0.20 eV in r²SCAN+rVV10.", "r²SCAN+rVV10": 1.16, "HSE06-D3(BJ)": 0.86, "rev-vdW-DF2": 1.69, "RPBE": 1.34, "ωB97M-V": 1.11}], "agreement": {"margin": 0.03, "all methods but RPBE": {"on_each_member's_sign": {"agree": 3, "disagree": 0}, "on_each_pair's_order": {"agree": 0, "disagree": 3}}, "all methods": {"on_each_member's_sign": {"agree": 3, "disagree": 0}, "on_each_pair's_order": {"agree": 0, "disagree": 3}}, "HSE06-D3(BJ) against r²SCAN+rVV10": {"on_each_member's_sign": {"agree": 3, "disagree": 0}, "on_each_pair's_order": {"agree": 0, "disagree": 2, "too_close_to_tell": 1}, "mean_difference": -0.00667, "mean_absolute_difference_as_percent_of_the_mean_size": 16.8, "mean_absolute_difference_in_changes_between_members_as_percent_of_their_mean_size": 662.5}, "rev-vdW-DF2 against r²SCAN+rVV10": {"on_each_member's_sign": {"agree": 3, "disagree": 0}, "on_each_pair's_order": {"agree": 2, "disagree": 0, "too_close_to_tell": 1}, "mean_difference": 0.18, "mean_absolute_difference_as_percent_of_the_mean_size": 15.6, "mean_absolute_difference_in_changes_between_members_as_percent_of_their_mean_size": 662.5}, "ωB97M-V against r²SCAN+rVV10": {"on_each_member's_sign": {"agree": 3, "disagree": 0}, "on_each_pair's_order": {"agree": 0, "disagree": 2, "too_close_to_tell": 1}, "mean_difference": 0.167, "mean_absolute_difference_as_percent_of_the_mean_size": 17.3, "mean_absolute_difference_in_changes_between_members_as_percent_of_their_mean_size": 525.0}, "RPBE against r²SCAN+rVV10": {"on_each_member's_sign": {"agree": 3, "disagree": 0}, "on_each_pair's_order": {"agree": 2, "disagree": 0, "too_close_to_tell": 1}, "mean_difference": 0.07, "mean_absolute_difference_as_percent_of_the_mean_size": 6.1, "mean_absolute_difference_in_changes_between_members_as_percent_of_their_mean_size": 212.5}}}, {"quantity": "the largest rise on the whole way from the reactants to the products, any desorption included, in eV", "methods_and_checks": ["Plane-wave PAW DFT on slabs in the DFT code, with no zero-point terms. A learned potential proposed the structures, r²SCAN+rVV10 converged them, and any other method is a single point on those. This sort of step missed our check against measurements. Against 4 measured apparent activation energies, of silanes with silica's OH and of water with Al–CH₃, with zero-point terms added, r²SCAN+rVV10 was off by 0.27 eV on average (31% of their mean size), and too low in 2. On the same structures the error was 0.26 eV (30%) in HSE06-D3(BJ), 0.28 eV (33%) in rev-vdW-DF2, 0.48 eV (56%) in RPBE. Of 5 differences over 0.3 eV between those cases, r²SCAN+rVV10 had the right sign in 3, and was off by 0.45 eV (55%) on average. One reference was measured in supercritical CO₂, and one is our slope through two measured rates. No barrier of a metal precursor, or on a nitride, was checked. As a rough test of energies, one molecule's ligand exchanges in r²SCAN+rVV10 released this share of a whole cycle's measured heat, which includes the film's condensation: 72% for Al₂O₃. RPBE has no dispersion term, so can put a state that dispersion binds, as it does a large adsorbed molecule, far too high. The methods' agreement is therefore also counted without it."], "members": [{"member": "hydroxylated monoclinic HfO₂(-111), with 2.3 terminal OH and 2.3 bridging OH per nm²", "note": "Its own record lists a doubt. It counts from the gas bound at another site.", "r²SCAN+rVV10": 1.93, "HSE06-D3(BJ)": 1.52, "rev-vdW-DF2": 2.15, "RPBE": 1.12, "ωB97M-V": 1.61}, {"member": "hydroxylated α-Al₂O₃(0001), with 15.3 bridging OH per nm²", "note": "Its own record lists a doubt. Its path was built on a form of the surface that lies above the prepared one, by 0.17 eV in r²SCAN+rVV10.", "r²SCAN+rVV10": 1.62, "HSE06-D3(BJ)": 1.51, "rev-vdW-DF2": 1.44, "RPBE": 1.21, "ωB97M-V": 1.54}, {"member": "α-cristobalite SiO₂(101) with 4.9 single silanols per nm²", "note": "Its own record lists a doubt. Its path was built on a form of the surface that lies above the prepared one, by 0.20 eV in r²SCAN+rVV10.", "r²SCAN+rVV10": 1.82, "HSE06-D3(BJ)": 1.39, "rev-vdW-DF2": 2.12, "RPBE": 1.34, "ωB97M-V": 1.49}], "agreement": {"margin": 0.03, "all methods but RPBE": {"on_each_member's_sign": {"agree": 3, "disagree": 0}, "on_each_pair's_order": {"agree": 0, "disagree": 1, "too_close_to_tell": 2}}, "all methods": {"on_each_member's_sign": {"agree": 3, "disagree": 0}, "on_each_pair's_order": {"agree": 0, "disagree": 3}}, "HSE06-D3(BJ) against r²SCAN+rVV10": {"on_each_member's_sign": {"agree": 3, "disagree": 0}, "on_each_pair's_order": {"agree": 1, "disagree": 1, "too_close_to_tell": 1}, "mean_difference": -0.317, "mean_absolute_difference_as_percent_of_the_mean_size": 17.7, "mean_absolute_difference_in_changes_between_members_as_percent_of_their_mean_size": 103.2}, "rev-vdW-DF2 against r²SCAN+rVV10": {"on_each_member's_sign": {"agree": 3, "disagree": 0}, "on_each_pair's_order": {"agree": 2, "disagree": 0, "too_close_to_tell": 1}, "mean_difference": 0.113, "mean_absolute_difference_as_percent_of_the_mean_size": 13.0, "mean_absolute_difference_in_changes_between_members_as_percent_of_their_mean_size": 154.8}, "ωB97M-V against r²SCAN+rVV10": {"on_each_member's_sign": {"agree": 3, "disagree": 0}, "on_each_pair's_order": {"agree": 2, "disagree": 1}, "mean_difference": -0.243, "mean_absolute_difference_as_percent_of_the_mean_size": 13.6, "mean_absolute_difference_in_changes_between_members_as_percent_of_their_mean_size": 80.6}, "RPBE against r²SCAN+rVV10": {"on_each_member's_sign": {"agree": 3, "disagree": 0}, "on_each_pair's_order": {"agree": 1, "disagree": 2}, "mean_difference": -0.567, "mean_absolute_difference_as_percent_of_the_mean_size": 31.7, "mean_absolute_difference_in_changes_between_members_as_percent_of_their_mean_size": 129.0}}}, {"quantity": "the saddle's energy from the gas, in eV", "methods_and_checks": ["Plane-wave PAW DFT on slabs in the DFT code, with no zero-point terms. A learned potential proposed the structures, r²SCAN+rVV10 converged them, and any other method is a single point on those. This sort of step missed our check against measurements. Against 4 measured apparent activation energies, of silanes with silica's OH and of water with Al–CH₃, with zero-point terms added, r²SCAN+rVV10 was off by 0.27 eV on average (31% of their mean size), and too low in 2. On the same structures the error was 0.26 eV (30%) in HSE06-D3(BJ), 0.28 eV (33%) in rev-vdW-DF2, 0.48 eV (56%) in RPBE. Of 5 differences over 0.3 eV between those cases, r²SCAN+rVV10 had the right sign in 3, and was off by 0.45 eV (55%) on average. One reference was measured in supercritical CO₂, and one is our slope through two measured rates. No barrier of a metal precursor, or on a nitride, was checked. As a rough test of energies, one molecule's ligand exchanges in r²SCAN+rVV10 released this share of a whole cycle's measured heat, which includes the film's condensation: 72% for Al₂O₃. RPBE has no dispersion term, so can put a state that dispersion binds, as it does a large adsorbed molecule, far too high. The methods' agreement is therefore also counted without it."], "members": [{"member": "hydroxylated monoclinic HfO₂(-111), with 2.3 terminal OH and 2.3 bridging OH per nm²", "note": "Its own record lists a doubt.", "r²SCAN+rVV10": -0.24, "HSE06-D3(BJ)": 0.05, "rev-vdW-DF2": -0.06, "RPBE": 0.45, "ωB97M-V": 0.1}, {"member": "hydroxylated α-Al₂O₃(0001), with 15.3 bridging OH per nm²", "note": "Its own record lists a doubt. Its path was built on a form of the surface that lies above the prepared one, by 0.17 eV in r²SCAN+rVV10.", "r²SCAN+rVV10": 0.49, "HSE06-D3(BJ)": 0.59, "rev-vdW-DF2": 0.56, "RPBE": 0.97, "ωB97M-V": 0.73}, {"member": "α-cristobalite SiO₂(101) with 4.9 single silanols per nm²", "note": "Its own record lists a doubt. Its path was built on a form of the surface that lies above the prepared one, by 0.20 eV in r²SCAN+rVV10.", "r²SCAN+rVV10": 0.28, "HSE06-D3(BJ)": 0.36, "rev-vdW-DF2": 0.39, "RPBE": 0.73, "ωB97M-V": 0.54}], "agreement": {"margin": 0.03, "all methods but RPBE": {"on_each_member's_sign": {"agree": 2, "disagree": 1}, "on_each_pair's_order": {"agree": 3, "disagree": 0}}, "all methods": {"on_each_member's_sign": {"agree": 2, "disagree": 1}, "on_each_pair's_order": {"agree": 3, "disagree": 0}}, "HSE06-D3(BJ) against r²SCAN+rVV10": {"on_each_member's_sign": {"agree": 2, "disagree": 1}, "on_each_pair's_order": {"agree": 3, "disagree": 0}, "mean_difference": 0.157, "mean_absolute_difference_as_percent_of_the_mean_size": 46.5, "mean_absolute_difference_in_changes_between_members_as_percent_of_their_mean_size": 28.8}, "rev-vdW-DF2 against r²SCAN+rVV10": {"on_each_member's_sign": {"agree": 3, "disagree": 0}, "on_each_pair's_order": {"agree": 3, "disagree": 0}, "mean_difference": 0.12, "mean_absolute_difference_as_percent_of_the_mean_size": 35.6, "mean_absolute_difference_in_changes_between_members_as_percent_of_their_mean_size": 15.1}, "ωB97M-V against r²SCAN+rVV10": {"on_each_member's_sign": {"agree": 2, "disagree": 1}, "on_each_pair's_order": {"agree": 3, "disagree": 0}, "mean_difference": 0.28, "mean_absolute_difference_as_percent_of_the_mean_size": 83.2, "mean_absolute_difference_in_changes_between_members_as_percent_of_their_mean_size": 13.7}, "RPBE against r²SCAN+rVV10": {"on_each_member's_sign": {"agree": 2, "disagree": 1}, "on_each_pair's_order": {"agree": 3, "disagree": 0}, "mean_difference": 0.54, "mean_absolute_difference_as_percent_of_the_mean_size": 160.4, "mean_absolute_difference_in_changes_between_members_as_percent_of_their_mean_size": 32.9}}}, {"quantity": "the adsorption energy, in eV", "methods_and_checks": ["Plane-wave PAW DFT on slabs in the DFT code, with no zero-point terms. A learned potential proposed the structures, r²SCAN+rVV10 converged them, and any other method is a single point on those. This sort of step missed our check against measurements. Against 4 measured apparent activation energies, of silanes with silica's OH and of water with Al–CH₃, with zero-point terms added, r²SCAN+rVV10 was off by 0.27 eV on average (31% of their mean size), and too low in 2. On the same structures the error was 0.26 eV (30%) in HSE06-D3(BJ), 0.28 eV (33%) in rev-vdW-DF2, 0.48 eV (56%) in RPBE. Of 5 differences over 0.3 eV between those cases, r²SCAN+rVV10 had the right sign in 3, and was off by 0.45 eV (55%) on average. One reference was measured in supercritical CO₂, and one is our slope through two measured rates. No barrier of a metal precursor, or on a nitride, was checked. As a rough test of energies, one molecule's ligand exchanges in r²SCAN+rVV10 released this share of a whole cycle's measured heat, which includes the film's condensation: 72% for Al₂O₃. RPBE has no dispersion term, so can put a state that dispersion binds, as it does a large adsorbed molecule, far too high. The methods' agreement is therefore also counted without it."], "members": [{"member": "hydroxylated monoclinic HfO₂(-111), with 2.3 terminal OH and 2.3 bridging OH per nm²", "note": "Its own record lists a doubt.", "r²SCAN+rVV10": -1.35, "HSE06-D3(BJ)": -1.29, "rev-vdW-DF2": -1.18, "RPBE": -0.67, "ωB97M-V": -1.38}, {"member": "hydroxylated α-Al₂O₃(0001), with 15.3 bridging OH per nm²", "note": "Its own record lists a doubt. Its path was built on a form of the surface that lies above the prepared one, by 0.17 eV in r²SCAN+rVV10.", "r²SCAN+rVV10": -0.7, "HSE06-D3(BJ)": -0.65, "rev-vdW-DF2": -0.64, "RPBE": -0.24, "ωB97M-V": -0.64}, {"member": "α-cristobalite SiO₂(101) with 4.9 single silanols per nm²", "note": "Its own record lists a doubt. Its path was built on a form of the surface that lies above the prepared one, by 0.20 eV in r²SCAN+rVV10.", "r²SCAN+rVV10": -0.89, "HSE06-D3(BJ)": -0.5, "rev-vdW-DF2": -1.3, "RPBE": -0.6, "ωB97M-V": -0.57}], "agreement": {"margin": 0.03, "all methods but RPBE": {"on_each_member's_sign": {"agree": 3, "disagree": 0}, "on_each_pair's_order": {"agree": 1, "disagree": 2}}, "all methods": {"on_each_member's_sign": {"agree": 3, "disagree": 0}, "on_each_pair's_order": {"agree": 1, "disagree": 2}}, "HSE06-D3(BJ) against r²SCAN+rVV10": {"on_each_member's_sign": {"agree": 3, "disagree": 0}, "on_each_pair's_order": {"agree": 2, "disagree": 1}, "mean_difference": 0.167, "mean_absolute_difference_as_percent_of_the_mean_size": 17.0, "mean_absolute_difference_in_changes_between_members_as_percent_of_their_mean_size": 52.3}, "rev-vdW-DF2 against r²SCAN+rVV10": {"on_each_member's_sign": {"agree": 3, "disagree": 0}, "on_each_pair's_order": {"agree": 2, "disagree": 1}, "mean_difference": -0.06, "mean_absolute_difference_as_percent_of_the_mean_size": 21.8, "mean_absolute_difference_in_changes_between_members_as_percent_of_their_mean_size": 89.2}, "ωB97M-V against r²SCAN+rVV10": {"on_each_member's_sign": {"agree": 3, "disagree": 0}, "on_each_pair's_order": {"agree": 2, "disagree": 1}, "mean_difference": 0.117, "mean_absolute_difference_as_percent_of_the_mean_size": 13.9, "mean_absolute_difference_in_changes_between_members_as_percent_of_their_mean_size": 53.8}, "RPBE against r²SCAN+rVV10": {"on_each_member's_sign": {"agree": 3, "disagree": 0}, "on_each_pair's_order": {"agree": 3, "disagree": 0}, "mean_difference": 0.477, "mean_absolute_difference_as_percent_of_the_mean_size": 48.6, "mean_absolute_difference_in_changes_between_members_as_percent_of_their_mean_size": 60.0}}}, {"quantity": "the reaction energy, in eV", "methods_and_checks": ["Plane-wave PAW DFT on slabs in the DFT code, with no zero-point terms. A learned potential proposed the structures, r²SCAN+rVV10 converged them, and any other method is a single point on those. This sort of step missed our check against measurements. Against 4 measured apparent activation energies, of silanes with silica's OH and of water with Al–CH₃, with zero-point terms added, r²SCAN+rVV10 was off by 0.27 eV on average (31% of their mean size), and too low in 2. On the same structures the error was 0.26 eV (30%) in HSE06-D3(BJ), 0.28 eV (33%) in rev-vdW-DF2, 0.48 eV (56%) in RPBE. Of 5 differences over 0.3 eV between those cases, r²SCAN+rVV10 had the right sign in 3, and was off by 0.45 eV (55%) on average. One reference was measured in supercritical CO₂, and one is our slope through two measured rates. No barrier of a metal precursor, or on a nitride, was checked. As a rough test of energies, one molecule's ligand exchanges in r²SCAN+rVV10 released this share of a whole cycle's measured heat, which includes the film's condensation: 72% for Al₂O₃. RPBE has no dispersion term, so can put a state that dispersion binds, as it does a large adsorbed molecule, far too high. The methods' agreement is therefore also counted without it."], "members": [{"member": "hydroxylated monoclinic HfO₂(-111), with 2.3 terminal OH and 2.3 bridging OH per nm²", "note": "Its own record lists a doubt.", "r²SCAN+rVV10": 0.58, "HSE06-D3(BJ)": 0.23, "rev-vdW-DF2": 0.97, "RPBE": 0.31, "ωB97M-V": 0.23}, {"member": "hydroxylated α-Al₂O₃(0001), with 15.3 bridging OH per nm²", "note": "Its own record lists a doubt. Its path was built on a form of the surface that lies above the prepared one, by 0.17 eV in r²SCAN+rVV10. In RPBE another of its products lies lower.", "r²SCAN+rVV10": 0.8, "HSE06-D3(BJ)": 0.73, "rev-vdW-DF2": 0.8, "RPBE": 0.56, "ωB97M-V": 0.79}, {"member": "α-cristobalite SiO₂(101) with 4.9 single silanols per nm²", "note": "Its own record lists a doubt. Its path was built on a form of the surface that lies above the prepared one, by 0.20 eV in r²SCAN+rVV10.", "r²SCAN+rVV10": 0.59, "HSE06-D3(BJ)": 0.54, "rev-vdW-DF2": 0.61, "RPBE": 0.45, "ωB97M-V": 0.58}], "agreement": {"margin": 0.03, "all methods but RPBE": {"on_each_member's_sign": {"agree": 3, "disagree": 0}, "on_each_pair's_order": {"agree": 1, "disagree": 2}}, "all methods": {"on_each_member's_sign": {"agree": 3, "disagree": 0}, "on_each_pair's_order": {"agree": 1, "disagree": 2}}, "HSE06-D3(BJ) against r²SCAN+rVV10": {"on_each_member's_sign": {"agree": 3, "disagree": 0}, "on_each_pair's_order": {"agree": 2, "disagree": 0, "too_close_to_tell": 1}, "mean_difference": -0.157, "mean_absolute_difference_as_percent_of_the_mean_size": 23.9, "mean_absolute_difference_in_changes_between_members_as_percent_of_their_mean_size": 136.4}, "rev-vdW-DF2 against r²SCAN+rVV10": {"on_each_member's_sign": {"agree": 3, "disagree": 0}, "on_each_pair's_order": {"agree": 1, "disagree": 1, "too_close_to_tell": 1}, "mean_difference": 0.137, "mean_absolute_difference_as_percent_of_the_mean_size": 20.8, "mean_absolute_difference_in_changes_between_members_as_percent_of_their_mean_size": 177.3}, "ωB97M-V against r²SCAN+rVV10": {"on_each_member's_sign": {"agree": 3, "disagree": 0}, "on_each_pair's_order": {"agree": 2, "disagree": 0, "too_close_to_tell": 1}, "mean_difference": -0.123, "mean_absolute_difference_as_percent_of_the_mean_size": 18.8, "mean_absolute_difference_in_changes_between_members_as_percent_of_their_mean_size": 154.5}, "RPBE against r²SCAN+rVV10": {"on_each_member's_sign": {"agree": 3, "disagree": 0}, "on_each_pair's_order": {"agree": 2, "disagree": 0, "too_close_to_tell": 1}, "mean_difference": -0.217, "mean_absolute_difference_as_percent_of_the_mean_size": 33.0, "mean_absolute_difference_in_changes_between_members_as_percent_of_their_mean_size": 59.1}}}]}